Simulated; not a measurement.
{"formula": "KLiMgCl4", "space_group": "P2_1/m", "property": "refractive index and optical absorption", "method": {"name": "r²SCAN+rVV10 by independent particles, moved to HSE06's gap, without excitons, local fields, phonons or spin–orbit coupling", "program": "dft", "known_error": "In our tests on 54 crystals with direct gaps over 1.2 eV, it missed the refractive index measured below the gap by 3% on average, while Abbe numbers were about a quarter too high, and absorption near the edge was often only half the measured."}, "notes": ["The onsets rest on HSE06's gap, which is too narrow in such halides, and leave out excitons, which lower a real edge and so take back part of that error. In our tests on five, that gap lay from 1.5 eV under the measured edge of absorption to 0.3 above it.", "The remaining notes are on the crystal's structure and ground state.", "The gap of a halide in r²SCAN+rVV10 is typically 25 to 35% too narrow, by our tests."], "values": {"refractive_index_at_long_wavelengths": 1.61, "electronic_permittivity": 2.6, "refractive_index_at_589_nm": 1.63, "refractive_index_at_589_nm_by_polarisation": {"along b": 1.62, "at 17° from c": 1.63, "at 29° from a": 1.64}, "birefringence_at_long_wavelengths": 0.016, "birefringence_at_589_nm": 0.017, "abbe_number": 50, "onset_of_direct_absorption_at_1_per_μm_eV": 6.44, "onset_above_band_gap_eV": 0.14, "onset_of_direct_absorption_at_10_per_μm_eV": 7.33, "direct_absorption_at_589_nm_per_μm": 0, "efficiency_of_an_ideal_solar_cell_0.5_μm_thick_by_direct_absorption_percent": 0.0}, "structure": {"cell": {"a": 6.221, "b": 6.969, "c": 8.105, "beta": 101.42}, "sites": [["K", "2e", 0.2183, 0.25, 0.0719], ["Li", "2e", 0.3047, 0.25, 0.6603], ["Mg", "2e", 0.7997, 0.25, 0.6456], ["Cl", "2e", 0.4866, 0.25, 0.4332], ["Cl", "2e", 0.6214, 0.25, 0.8802], ["Cl", "4f", 0.0619, 0.0056, 0.7212]], "relaxed_in": "r²SCAN+rVV10", "starting_structure": "a calculated one from the Alexandria database"}, "ground_state": {"method": "r²SCAN+rVV10", "program": "dft", "energy_above_hull_meV_per_atom": 99, "magnetic_order": "none"}, "notes_on_the_results": {"notes": ["Every transition is moved up by 0.72 eV, which makes the least direct gap 6.32 eV, as in HSE06. That is also its band gap, to within 0.02 eV.", "The transition across r²SCAN+rVV10's least direct gap, at Γ, is allowed: its Kane energy 2|p|²/m is 1.81 eV, as a mean over polarisations.", "Some polarisation reaches 1 per μm at 6.34 eV, and at 6.95 eV all of them do, a spread of 0.61 eV. The first polarisation lies along b and the last perpendicular to the bc plane, 90° apart.", "Up to 13 eV, the mean ε₂, smoothed by 0.1 eV, has a peak of 4.2 at 11.2 eV."]}, "run_times": {"this_property": ["HSE06 single point with band energies (14 atoms, 18 k-points, bands at 6 k-points): 7 s on 16 vCPUs (AMD EPYC).", "r²SCAN+rVV10 single point with independent-particle optics (14 atoms, 48 k-points, 24-point k-mesh for the optics, 119 bands, k·p interpolation between the k-points): 33 s on 4 vCPUs (AMD EPYC).", "r²SCAN+rVV10 single point with independent-particle optics (14 atoms, 48 k-points, 1 k-point for the optics, 41 empty bands): 17 s on 4 vCPUs (AMD EPYC).", "Together these used 5.2 vCPU-minutes."]}}